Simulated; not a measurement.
{"formula": "CuZn3InS5", "space_group": "P1", "property": "self-trapping of a carrier as a small polaron", "of": {"carrier": "electron"}, "method": {"name": "r²SCAN supercell at one k-point, searched from several distortions in PBEsol, with the carrier's self-interaction avoided by taking its energy from an orbital of the distorted, neutral cell and its forces from a run with a twentieth of it, and corrected for the cell's size", "program": "VASP 6.6.1, with our DFT code for the permittivities, and pydefect 0.10.1 for the correction", "known_error": "In 34 cases in oxides and halides, of which only three were free holes, it agreed with measurement on whether a carrier traps itself."}, "notes": ["The supercell has 80 atoms, and its images lie 12.0 Å apart. In that cell, at one mean-value k-point, away from Γ, VASP relaxed two starting distortions with PBEsol, and then with r²SCAN the two lowest that stayed localised. In r²SCAN, at that k-point, the undistorted cell's lowest empty orbital is 57% on S, 27% on In and 12% on Zn, counting only what lies within spheres about the atoms, which would miss much of it if it is s-like. The electron's level is the energy of the lowest empty orbital of the distorted, neutral cell.", "A starting distortion around a single atom was calculated for In, and for no other element.", "The remaining notes are on the crystal's structure and ground state.", "r²SCAN puts Cu's and Ag's filled d levels too high, so such a compound's gap is typically 0.6 to 1.1 eV too narrow, and can close."], "values": {"trapping_energy_eV": 0.0}, "structure": {"cell": {"a": 6.321, "b": 6.658, "c": 10.172, "alpha": 109.11, "beta": 90.02, "gamma": 89.97}, "sites": [["Cu", "1a", 0, 0, 0], ["Cu", "1a", 0.4993, 0.8712, 0.3973], ["Zn", "1a", 0.0033, 0.2028, 0.4015], ["Zn", "1a", 0.4972, 0.265, 0.2067], ["Zn", "1a", 0.496, 0.4629, 0.5892], ["Zn", "1a", 0.4987, 0.6697, 0.0017], ["Zn", "1a", 0.9903, 0.4022, 0.7944], ["Zn", "1a", 0.9972, 0.7995, 0.598], ["In", "1a", 0.499, 0.0616, 0.7994], ["In", "1a", 0.9978, 0.5984, 0.1997], ["S", "1a", 0.3627, 0.9988, 0.0099], ["S", "1a", 0.3657, 0.4143, 0.7971], ["S", "1a", 0.3674, 0.7907, 0.5868], ["S", "1a", 0.3694, 0.1957, 0.3999], ["S", "1a", 0.3907, 0.6001, 0.2006], ["S", "1a", 0.8624, 0.88, 0.4077], ["S", "1a", 0.8675, 0.2478, 0.1984], ["S", "1a", 0.8677, 0.6714, 0.9895], ["S", "1a", 0.8672, 0.4698, 0.5974], ["S", "1a", 0.8913, 0.0678, 0.8014]], "relaxed_in": "r²SCAN", "starting_structure": "a calculated one from the Materials Project"}, "ground_state": {"method": "r²SCAN", "program": "our DFT code", "energy_above_hull_meV_per_atom": 11, "magnetic_order": "none"}, "notes_on_the_results": {"notes": ["A localised electron is only metastable, and costs 0.39 eV more than a free one at the conduction-band bottom. So the trapping energy is given as 0. Its level lies 0.26 eV below that edge, and the distortion costs 0.65 eV.", "37% of its orbital is on one In, with 46% in all on four S nearby. The In's 4 bonds to S, of 2.46 to 2.50 Å, lengthen by between 0.15 and 0.19 Å.", "These energies already include pydefect's correction for the cell's small size, mostly for the ions' polarisation beyond it. It lowers the electron's energy by 0.08 eV and deepens its level by 0.17 eV, but those parts depend on the supercell, and only the totals belong to the crystal. The correction uses a high-frequency permittivity of 6.1 to 6.4 by axis, and a static permittivity of 8.9 to 9.6 by axis."]}, "run_times": {"this_property": ["Our DFT code, r²SCAN single point (20 atoms, 24 k-points): 15 s on 4 vCPUs (AMD EPYC 9R45).", "Our DFT code, r²SCAN DFPT Γ-point phonons, permittivity and Born charges with their ground state (20 atoms, 60 k-points, further k-points of its own for the field's response): 7.4 min on 16 vCPUs (AMD EPYC).", "pydefect, finite-size charge corrections, 4 runs: 2 to 4 s each on 4 vCPUs (AMD EPYC), summing to 12 s."]}}